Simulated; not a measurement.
{"formula": "VNi4Ga3", "space_group": "P4/mmm", "property": "relaxed structure and formation energy", "method": {"name": "r²SCAN", "program": "dft", "known_error": "On magnetic metals in our tests, it missed measured formation enthalpies by 0.08 eV per atom and volumes by 2% on average. Its competing phases and elements may have used any of our builds. Put on one zero, their energies agreed within 0.13 meV per atom in nine of ten, but about one magnetic run in fifty ended in another state."}, "notes": ["A learned potential took the relaxation's first steps, and DFT finished it. No distortion of lower symmetry was looked for, except any that an order of spins or orbitals brings, so the crystal may be unstable against one.", "The hull is built from a list of measured and predicted phases of these elements, in the same method. Most of those were relaxed by a learned potential and then loosely by DFT, which in a few left the potential's cell as it was.", "In our tests the cohesive energies of 22 transition metals missed by 0.4 eV per atom on average, and a compound carries its elements' errors in proportion.", "The states at the Fermi level are averaged over about 0.1 eV.", "A label such as Ni1 counts that element's sites, in the structure's order.", "The formation energy is relative to bcc V, ferromagnetic fcc Ni and α-Ga.", "Our list of phases has no other structure of this formula, so none was compared.", "r²SCAN can give a metal moments that are too large, or that the real one lacks, and can choose the wrong order."], "caution": "Some of these results are doubtful; see the notes after them.", "values": {"formation_energy_eV_per_atom": -0.307, "energy_above_hull_meV_per_atom": 56, "cohesive_energy_eV_per_atom": 4.28, "band_gap_eV": 0.0, "states_at_fermi_level_per_eV_per_atom": 0.53, "unenhanced_sommerfeld_coefficient_mJ_per_K2_per_mol_of_atoms": 1.24, "density_g_per_cm3": 8.58, "volume_Å3_per_atom": 11.98, "magnetic_order": "antiferromagnetic", "kind_of_order_is_decided_in_this_method": false, "net_moment_μB_per_formula_unit": 0.0, "dimensions_of_bonding": 3, "is_polar": false, "nearest_neighbours_Å": {"Ni–Ga": 2.47, "V–Ni": 2.54}, "neighbours": {"V": "8 Ni at 2.54 Å, 4 V at 2.81 Å and 2 Ga at 3.05 Å", "Ni1": "4 Ga at 2.47 Å, 4 V at 2.54 Å and 4 Ni at 2.81 Å", "Ni2": "8 Ga (4 at 2.48 and 4 at 2.50 Å) and 4 Ni at 2.81 Å", "Ga1": "8 Ni at 2.48 Å and 4 Ga at 2.81 Å", "Ga2": "8 Ni (4 at 2.47 and 4 at 2.50 Å), 5 Ga (4 at 2.81 and 1 at 3.00 Å) and 1 V at 3.05 Å"}, "lowest_mixture_of_other_formulas": [{"formula": "Ni13Ga9", "space_group": "C2/m", "share_of_atoms": 0.611, "formation_energy_eV_per_atom": -0.376, "structure_is_from": "the Materials Project"}, {"formula": "VNiGa", "space_group": "P6_3/mmc", "share_of_atoms": 0.367, "formation_energy_eV_per_atom": -0.346, "structure_is_from": "Alexandria"}, {"formula": "VNi6Ga", "space_group": "P4/mmm", "share_of_atoms": 0.022, "formation_energy_eV_per_atom": -0.279, "structure_is_from": "the Materials Project"}], "energy_above_that_mixture_meV_per_atom": 56}, "structure": {"cell": {"a": 2.815, "c": 12.096}, "sites": [["V", "1a", 0, 0, 0], ["Ni", "2h", 0.5, 0.5, 0.1306], ["Ni", "2h", 0.5, 0.5, 0.3778], ["Ga", "1b", 0, 0, 0.5], ["Ga", "2g", 0, 0, 0.2521]], "relaxed_in": "r²SCAN", "before_relaxation": {"source": "a calculated one from the Alexandria database", "space_group": "P4/mmm", "cell": {"a": 2.871, "c": 12.018}, "sites": [["V", "1a", 0, 0, 0], ["Ni", "2h", 0.5, 0.5, 0.1273], ["Ni", "2h", 0.5, 0.5, 0.3772], ["Ga", "1b", 0, 0, 0.5], ["Ga", "2g", 0, 0, 0.2505]]}}, "notes_on_the_results": {"notes": ["The magnetic order is undecided, since the lowest states are too close to rank with confidence."]}, "run_times": {"relaxation_and_ground_state": ["The learned potential PET-OMat, first guess at the structure, which DFT may not use (8 atoms): 10 s on 4 vCPUs (AMD EPYC).", "r²SCAN single point, 11 runs: from 6 s (8 atoms, 324 k-points, light settings) to 25 s (16 atoms, 200 k-points, spin-polarised, light settings) on 4 vCPUs (AMD EPYC), summing to 2.8 min.", "r²SCAN single point, 6 runs (spin-polarised): from 12 s (16 atoms, 200 k-points, light settings) to 47 s (32 atoms, 128 k-points, light settings) on 16 vCPUs (AMD EPYC), summing to 2.7 min.", "r²SCAN relaxation, 2 runs (spin-polarised): 18 s (8 atoms, 392 k-points, 9 steps) and 25 s (16 atoms, 450 k-points, 5 steps) on 16 vCPUs (AMD EPYC).", "r²SCAN single point with band energies (16 atoms, 450 k-points, bands at 147 k-points, spin-polarised): 37 s on 16 vCPUs (AMD EPYC).", "Together these used 76 vCPU-minutes."]}}